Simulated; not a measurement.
{"formula": "BaPdF6", "space_group": "R-3m", "property": "spin–orbit splittings at the band edges", "method": {"name": "r²SCAN with spin–orbit coupling", "program": "dft", "known_error": "In our tests on 11 semiconductors with no atom heavier than tellurium, r²SCAN's split-off energies were typically 5% under the measured ones (in Carrier and Wei, arXiv:cond-mat/0403409), while its gaps are usually too narrow, and its spin splittings have had only one test against measurement (Sakano et al., arXiv:1205.3005)."}, "notes": ["The bands, and so the gap, were made self-consistent with spin–orbit coupling, with no atom moved.", "The crystal has an inversion, which with time reversal keeps every level twofold, so no band's spins are split.", "Coordinates of k are in the reciprocal axes of the conventional cell.", "The remaining notes are on the crystal's structure and ground state.", "In our tests on compounds of Rh, Ir, Pd, Pt or Au with oxygen or a halogen, the gap in r²SCAN was typically 30 to 50% narrower than HSE06's, which may itself be too wide."], "values": {"r²SCAN_gap_without_the_coupling_eV": 2.52, "r²SCAN_gap_with_the_coupling_eV": 2.5, "valence_top_at": "zone-boundary point k = (0.5, 0.5, 0)", "conduction_bottom_at": "Γ", "valence_spin_splitting_meV": 0, "valence_spin_splitting_coefficient_α_eV_Å": 0, "conduction_spin_splitting_meV": 0, "conduction_spin_splitting_coefficient_α_eV_Å": 0}, "structure": {"cell": {"a": 7.476, "c": 7.179}, "sites": [["Ba", "3a", 0, 0, 0], ["Pd", "3b", 0, 0, 0.5], ["F", "18h", 0.1167, 0.8833, 0.664]], "relaxed_in": "r²SCAN", "starting_structure": "a calculated one from the Open Quantum Materials Database"}, "ground_state": {"method": "r²SCAN", "program": "dft", "energy_above_hull_meV_per_atom": 0, "magnetic_order": "none"}, "notes_on_the_results": {"notes": ["Without the coupling, neither edge is a threefold level that lies clear of the other bands, so no split-off energy is given."]}, "run_times": {"this_property": ["r²SCAN+SOC single point with band energies (8 atoms, 100 k-points, with a search for the band edges over many further k-points): 11 s on 16 vCPUs (AMD EPYC)."]}}